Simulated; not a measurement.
{"formula": "VMn2Pd6", "space_group": "Fmmm", "property": "altermagnetism and spin splitting", "method": {"name": "r²SCAN", "program": "dft", "known_error": "Its classing of a given order agreed with a second analysis for all 137 antiferromagnets in our tests, so it is as sure as the calculated order and structure."}, "notes": ["In the calculated order, spins are opposed in all of the Mn–V pairs at 2.79 Å and in all of the Mn–Mn pairs at 2.79 Å. The real crystal's pattern can be another.", "The remaining notes are on the crystal's structure and ground state.", "r²SCAN can give a metal moments that are too large, or that the real one lacks, and can choose the wrong order."], "caution": "The crystal's structure or ground state is in some doubt; see the notes after the results.", "values": {"is_altermagnet": false, "largest_spin_moment_within_a_sphere_μB": 3.99}, "structure": {"cell": {"a": 3.951, "b": 11.331, "c": 11.819}, "sites": [["V", "4a", 0, 0, 0], ["Mn", "8i", 0, 0, 0.3334], ["Pd", "8h", 0, 0.3404, 0], ["Pd", "16m", 0, 0.1605, 0.1655]], "relaxed_in": "r²SCAN", "starting_structure": "a calculated one from the Alexandria database"}, "ground_state": {"method": "r²SCAN", "program": "dft", "energy_above_hull_meV_per_atom": 27, "magnetic_order": "antiferromagnetic"}, "notes_on_the_results": {"notes": ["It isn't an altermagnet, since a translation takes one spin's atoms to the other's, which makes the two spins' bands the same at every k-point. None of the orders that were searched is one.", "The remaining notes are on the crystal's structure and ground state.", "The crystal's relaxation moved far from the starting structure."]}}